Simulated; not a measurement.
{"formula": "Fe2C", "space_group": "Pnnm", "property": "shifts of the vibrations at Γ with pressure", "method": {"name": "harmonic modes at Γ, from force constants by displacements in r²SCAN, in cells with 2% less and more volume, with the shape and atoms relaxed, in the same magnetic order", "program": "The DFT code, with our own scripts for the modes and their slopes", "known_error": "In our only test on a metal, Sb, the slope was nearly twice the measured one, while in 14 insulators without moments, half of 62 measured slopes, all under 10 cm⁻¹ per GPa, were met within 0.4."}, "notes": ["A Grüneisen parameter is −d ln ν/d ln V, and a slope is that times the frequency over the bulk modulus, both at zero pressure and 0 K.", "In our tests, two codes' Grüneisen parameters differed by up to 0.15 for lines above 170 cm⁻¹, and mostly by up to 0.4 for those from 90 to 150, and none under 90 was compared. For a line near 90 cm⁻¹ that pressure softens fast, they were −5.9 and −4.4.", "In our tests on 20 non-magnetic metals in r²SCAN, 1.5 times the k-points along each axis changed the highest line's Grüneisen parameter by 3% or less in 18, and by 10 and 14% in the other two.", "The k-points can move a metal's low modes far: in our tests a denser mesh raised one by half in one metal, and made a large imaginary one real in another.", "The remaining notes are on the crystal's structure and ground state.", "r²SCAN puts the magnetic metals Cr, Fe and Co too low in energy beside many of their compounds, so one that has been made can seem unstable, most of all where that element is among its competing phases.", "r²SCAN can give a metal moments that are too large, or that the real one lacks, and can choose the wrong order."], "caution": "Some of these results are doubtful; see the notes after them.", "values": {"highest_mode_slope_cm-1_per_GPa": 3.5, "highest_mode_gruneisen_parameter": 1.24, "least_gruneisen_parameter_of_modes_from_50_cm-1": 0.42, "modes": [{"frequency_cm-1": 150, "symmetry": "Au", "allowed_in": "neither Raman nor infrared", "gruneisen_parameter": 1.6, "slope_cm-1_per_GPa": 1.0, "kinetic_energy_and_motion": "Fe 91%"}, {"frequency_cm-1": 169, "symmetry": "Ag", "allowed_in": "Raman", "gruneisen_parameter": 2.4, "slope_cm-1_per_GPa": 1.7, "kinetic_energy_and_motion": "Fe 100%"}, {"frequency_cm-1": 182, "symmetry": "B1g", "allowed_in": "Raman", "gruneisen_parameter": 3.39, "slope_cm-1_per_GPa": 2.6, "kinetic_energy_and_motion": "Fe 100%"}, {"frequency_cm-1": 195, "symmetry": "B2u", "allowed_in": "infrared", "gruneisen_parameter": 2.04, "slope_cm-1_per_GPa": 1.7, "kinetic_energy_and_motion": "Fe 95%"}, {"frequency_cm-1": 220, "symmetry": "B2g", "allowed_in": "Raman", "gruneisen_parameter": 1.68, "slope_cm-1_per_GPa": 1.6, "kinetic_energy_and_motion": "Fe 100%"}, {"frequency_cm-1": 226, "symmetry": "B3u", "allowed_in": "infrared", "gruneisen_parameter": 0.42, "slope_cm-1_per_GPa": 0.4, "kinetic_energy_and_motion": "Fe 90%"}, {"frequency_cm-1": 239, "symmetry": "B3g", "allowed_in": "Raman", "gruneisen_parameter": 1.68, "slope_cm-1_per_GPa": 1.7, "kinetic_energy_and_motion": "Fe 100%"}, {"frequency_cm-1": 291, "symmetry": "Ag", "allowed_in": "Raman", "gruneisen_parameter": 1.71, "slope_cm-1_per_GPa": 2.1, "kinetic_energy_and_motion": "Fe 100%"}, {"frequency_cm-1": 381, "symmetry": "B1g", "allowed_in": "Raman", "gruneisen_parameter": 1.55, "slope_cm-1_per_GPa": 2.5, "kinetic_energy_and_motion": "Fe 100%"}, {"frequency_cm-1": 524, "symmetry": "B2u", "allowed_in": "infrared", "gruneisen_parameter": 2.07, "slope_cm-1_per_GPa": 4.5, "kinetic_energy_and_motion": "C 98%; stretches Fe–C"}, {"frequency_cm-1": 542, "symmetry": "B3u", "allowed_in": "infrared", "gruneisen_parameter": 2.42, "slope_cm-1_per_GPa": 5.5, "kinetic_energy_and_motion": "C 91%; stretches Fe–C"}, {"frequency_cm-1": 599, "symmetry": "B3u", "allowed_in": "infrared", "gruneisen_parameter": 1.21, "slope_cm-1_per_GPa": 3.0, "kinetic_energy_and_motion": "C 90%; stretches Fe–C"}, {"frequency_cm-1": 606, "symmetry": "B2u", "allowed_in": "infrared", "gruneisen_parameter": 1.67, "slope_cm-1_per_GPa": 4.3, "kinetic_energy_and_motion": "C 87%; stretches Fe–C"}, {"frequency_cm-1": 636, "symmetry": "Au", "allowed_in": "neither Raman nor infrared", "gruneisen_parameter": 1.41, "slope_cm-1_per_GPa": 3.8, "kinetic_energy_and_motion": "C 91%; stretches Fe–C"}, {"frequency_cm-1": 674, "symmetry": "B1u", "allowed_in": "infrared", "gruneisen_parameter": 1.24, "slope_cm-1_per_GPa": 3.5, "kinetic_energy_and_motion": "C 90%; stretches Fe–C"}], "bulk_modulus_GPa": 238, "percent_change_of_axes_for_1_percent_of_volume": {"a": 0.36, "b": 0.32, "c": 0.32}}, "structure": {"cell": {"a": 4.215, "b": 4.815, "c": 2.798}, "sites": [["Fe", "4g", 0.2492, 0.3419, 0], ["C", "2a", 0, 0, 0]], "relaxed_in": "r²SCAN", "starting_structure": "a calculated one from the Materials Project"}, "ground_state": {"method": "r²SCAN", "program": "dft", "energy_above_hull_meV_per_atom": 199, "magnetic_order": "ferromagnetic", "kind_of_order_is_decided_in_this_method": false}, "notes_on_the_results": {"notes": ["If it's really a metal, free electrons largely hide the infrared lines.", "A separate calculation of its harmonic spectrum, by frozen waves, found no imaginary mode at its own wavevectors.", "The remaining notes are on the crystal's structure and ground state.", "The magnetic order is undecided, since the lowest states are too close to rank with confidence."]}, "run_times": {"this_property": ["r²SCAN relaxation in a fixed cell, 6 runs (6 atoms, 1,500 k-points, spin-polarised): from 10 s (1 step) to 17 s (3 steps) on 16 vCPUs (AMD EPYC), summing to 79 s.", "r²SCAN finite-difference Γ-point phonons with their ground state, 3 runs (6 atoms, 1,500 k-points, spin-polarised): 4.7 to 5.0 min each on 16 vCPUs (AMD EPYC), summing to 14 min.", "Together these used 4.2 vCPU-hours."]}}